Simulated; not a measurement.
{"formula": "ZrGa2Al6", "space_group": "C2/m", "property": "plasma frequency and Fermi velocity", "method": {"name": "r²SCAN", "program": "The DFT code and BoltzTraP2 26.3.1", "known_error": "In our tests on 28 metals, its plasma frequencies missed the measured ones by 13% in the median and were mostly too high, most of all in the magnets Fe and FeSn, at 1.7 and 2.6 times the measured."}, "notes": ["BoltzTraP2 interpolated the bands from 2886 irreducible k-points. The sums over the Fermi surface are at 300 K, without spin–orbit coupling. The plasma frequency is Drude's, unscreened. All electrons are taken to have one mean free path λ, which isn't calculated. Correlations that make electrons heavier are left out."], "structure": {"cell": {"a": 9.819, "b": 3.872, "c": 8.536, "beta": 110.2}, "sites": [["Zr", "2a", 0, 0, 0], ["Ga", "4i", 0.3425, 0, 0.7589], ["Al", "4i", 0.0177, 0, 0.667], ["Al", "4i", 0.3231, 0, 0.1089], ["Al", "4i", 0.333, 0, 0.439]], "relaxed_in": "r²SCAN", "starting_structure": "a calculated one from the Alexandria database"}, "values": {"plasma_frequency_eV": 5.46, "rms_fermi_velocity_1e5_m_per_s": 7.65, "resistivity_times_mean_free_path_1e-16_ohm_m2": 13.8, "lowest_plasma_frequency_eV": 4.41, "highest_plasma_frequency_eV": 6.28, "resistivity_times_mean_free_path_along_best_axis_1e-16_ohm_m2": 11.3, "resistivity_times_mean_free_path_along_worst_axis_1e-16_ohm_m2": 19.3}, "ground_state": {"method": "r²SCAN", "program": "dft", "energy_above_hull_meV_per_atom": 100, "magnetic_order": "none"}, "notes_on_the_results": {"notes": ["The plasma frequency is 6.28 eV at 2° from a, 5.52 along b and 4.41 at 2° from the normal to the ab plane, with a root mean square of 5.46. On their own k-mesh, these sums have 0.33 states per eV and atom at the Fermi level.", "The resistivity times λ is 11.3 × 10⁻¹⁶ Ω m² along a, 13.0 along b and 19.3 normal to the ab plane, with a harmonic mean of 13.8."]}, "run_times": {"this_property": ["r²SCAN single point with band energies, 8 runs (9 atoms, 288 k-points): from 6 s (bands at 134 k-points) to 19 s (bands at 1,443 k-points) on 16 vCPUs (AMD EPYC), summing to 85 s.", "BoltzTraP2, band interpolation and Boltzmann transport, 4 runs (9 atoms): from 9 s (6 bands, 134 irreducible k-points) to 53 s (7 bands, 2,886 irreducible k-points) on 4 vCPUs (Intel Xeon), summing to 86 s.", "Together these used 28 vCPU-minutes."]}}